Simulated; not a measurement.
{"formula": "BaCaPtO3", "space_group": "C2/m", "property": "dielectric response", "method": {"name": "r²SCAN perturbation theory, at 0 K", "program": "dft", "known_error": "In our tests against measurements, in r²SCAN, electronic permittivities over 5, in transition metals' compounds, were typically 16% too high (12 crystals), and static ones under 20 in those compounds were 13% off (10, mostly measured at room temperature)."}, "notes": ["In our tests on crystals that have gaps under 1.5 eV and no Pb or Bi, the electronic permittivity was up to 40% off.", "The indices and the reflectance, at normal incidence, hold well below the gap and above the vibrations, and the polarisability is by Clausius and Mossotti's relation. A single permittivity is a mean over directions, and the single index and the reflectance follow from the mean electronic permittivity. The principal indices are listed lowest first, and the birefringence is their spread.", "Tensors have x along a and y in the plane of a and b, and a Born tensor is that of the atom at its site's listed position, with a row for each direction of the field. An element's sites are numbered in the structure's order.", "The listed frequencies are harmonic, at Γ and transverse, with each degenerate set given once. Stability away from Γ wasn't calculated.", "The values leave out spin–orbit coupling.", "The remaining notes are on the crystal's structure and ground state.", "In our tests on compounds of Rh, Ir, Pd, Pt or Au with oxygen or a halogen, the gap in r²SCAN was typically 30 to 50% narrower than HSE06's, which may itself be too wide."], "caution": "Some of these results are doubtful; see the notes after them.", "values": {"static_permittivity": 16.8, "electronic_permittivity": 5.67, "ionic_permittivity": 11.1, "refractive_index": 2.38, "principal_refractive_indices": [2.247, 2.324, 2.558], "birefringence": 0.311, "reflectance_below_the_gap": 0.167, "electronic_polarisability_Å3_per_formula_unit": 13.5, "static_permittivity_tensor": [[13.7, 0, -0.6], [0, 21.1, 0], [-0.6, 0, 15.5]], "electronic_permittivity_tensor": [[5.38, 0, 0.09], [0, 6.55, 0], [0.09, 0, 5.07]], "born_charges_e": [{"site": "Ba", "mean": 2.87, "tensor": [[3.08, 0, 0.02], [0, 2.68, 0], [0.04, 0, 2.84]]}, {"site": "Ca", "mean": 2.67, "tensor": [[2.88, 0, 0.1], [0, 2.42, 0], [0.12, 0, 2.71]]}, {"site": "Pt", "mean": 1.19, "tensor": [[1.81, 0, 0.89], [0, 2.75, 0], [0.88, 0, -0.98]]}, {"site": "O1", "mean": -2.25, "tensor": [[-1.21, 0, -0.05], [0, -4.46, 0], [-0.04, 0, -1.07]]}, {"site": "O2", "mean": -2.23, "tensor": [[-3.18, 0, -0.45], [0, -1.73, 0], [-0.55, 0, -1.79]]}, {"site": "O3", "mean": -2.25, "tensor": [[-3.38, 0, -0.53], [0, -1.66, 0], [-0.45, 0, -1.71]]}], "infrared_active_frequencies_cm-1": [92, 113, 115, 124, 181, 215, 236, 246, 269, 290, 312, 332, 473, 571, 646], "permittivity_that_each_adds": [0.22, 2.24, 3.49, 0.64, 0.46, 0.07, 0.79, 0.03, 0.44, 0.54, 0.14, 0.29, 1.13, 0.04, 0.55], "other_optical_frequencies_cm-1": [74, 81, 83, 95, 110, 124, 145, 162, 202, 235, 248, 264, 313, 324, 376, 509, 578, 640], "highest_polar_longitudinal_frequency_cm-1": 730}, "structure": {"cell": {"a": 13.227, "b": 3.959, "c": 7.354, "beta": 105.84}, "sites": [["Ba", "4i", 0.1439, 0, 0.076], ["Ca", "4i", 0.1497, 0, 0.5693], ["Pt", "4i", 0.4977, 0, 0.7336], ["O", "4i", -0.0006, 0, 0.3041], ["O", "4i", 0.335, 0, 0.6466], ["O", "4i", 0.3418, 0, 0.1931]], "relaxed_in": "r²SCAN", "starting_structure": "a calculated one from the Alexandria database"}, "ground_state": {"method": "r²SCAN", "program": "dft", "energy_above_hull_meV_per_atom": 59, "magnetic_order": "none"}, "notes_on_the_results": {"notes": ["The k-mesh may be coarse for the vibrations. It wasn't refined further, since a small error in their forces would change the static permittivity by under 4%.", "The least direct gap is only 1.31 eV in r²SCAN, whose gaps are usually too narrow, so the electronic permittivity and the figures that grow with it may be too large. In our tests r²SCAN's ε∞ was 7% above measurement in GaAs, but 29% in Cu₂O, whose band edge has d states.", "Of the 11.1 that the ions add to the mean permittivity, 3.49 comes from the vibration at 115 cm⁻¹ (kinetic energy 68% Ca and 22% Pt), 2.24 from that at 113 cm⁻¹ (50% Ba and 42% Pt) and 1.13 from that at 473 cm⁻¹ (91% O). The lowest vibration that adds 0.1 or more is at 92 cm⁻¹ (62% Ba, 22% Ca and 14% Pt), and adds 0.22. The polar vibrations' mean frequency, weighted by what each adds and taken over inverse squares, is 140 cm⁻¹.", "The lowest optical vibration's kinetic energy is 50% Pt and 36% Ba, and the highest one's 92% O.", "The structure's symmetry forbids piezoelectricity."]}, "run_times": {"this_property": ["r²SCAN DFPT Γ-point phonons, permittivity and Born charges with their ground state (12 atoms, 128 k-points, further k-points of its own for the field's response): 2.0 min on 16 vCPUs (Intel Xeon)."]}}